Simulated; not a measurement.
{"formula": "GaPO4", "space_group": "I-4", "property": "relaxed structure and formation energy", "method": {"name": "r²SCAN", "program": "dft", "known_error": "On oxides and halides in our tests, it missed measured formation enthalpies by 0.07 eV per atom and volumes by 1% on average. Its competing phases and elements may have used any of our builds. Put on one zero, their energies agreed within 0.13 meV per atom in nine of ten, but about one magnetic run in fifty ended in another state."}, "notes": ["A learned potential took the relaxation's first steps, and DFT finished it. No distortion of lower symmetry was looked for, except any that an order of spins or orbitals brings, so the crystal may be unstable against one.", "The hull is built from a list of measured and predicted phases of these elements, in the same method. Most of those were relaxed by a learned potential and then loosely by DFT, which in a few left the potential's cell as it was.", "The formation energy is relative to α-Ga, black P (measured enthalpies usually start from red P or else from white P, which lies higher) and O₂ molecules.", "The relaxed crystal is itself among the listed phases, one from the Materials Project.", "The gap in r²SCAN is typically 20 to 30% too narrow, by our tests."], "values": {"formation_energy_eV_per_atom": -2.305, "energy_above_hull_meV_per_atom": 7, "cohesive_energy_eV_per_atom": 5.24, "band_gap_eV": 5.57, "gap_is_direct": false, "least_direct_gap_eV": 5.84, "density_g_per_cm3": 3.07, "volume_Å3_per_atom": 14.87, "magnetic_order": "none", "dimensions_of_bonding": 3, "is_polar": false, "nearest_neighbours_Å": {"P–O": 1.53, "Ga–O": 1.82}, "neighbours": {"Ga": "4 O at 1.82 Å [GaO₄ tetrahedron, angles 107 to 114°]", "P": "4 O at 1.53 Å", "O": "1 P at 1.53 Å and 1 Ga at 1.82 Å (P–O–Ga 133°)"}, "lowest_mixture_of_other_formulas": [{"formula": "GaP3O9", "space_group": "Cc", "share_of_atoms": 0.542, "formation_energy_eV_per_atom": -2.287, "structure_is_from": "the Materials Project"}, {"formula": "Ga3O3(PO4)", "space_group": "R3m", "share_of_atoms": 0.458, "formation_energy_eV_per_atom": -2.212, "structure_is_from": "the Materials Project"}], "energy_above_that_mixture_meV_per_atom": -53}, "measured": ["Measured on GaPO4 (P3121): band gap 7.1 eV.", "Measured on GaPO4 (trigonal, P3121): density 3.567 g/cm³.", "Measured on GaPO4 (α-quartz homeotype, P3121): density 3.57 g/cm³ (single crystal, 298 K).", "Measured on GaPO4 (trigonal, P3121): formation enthalpy -1413 kJ/mol.", "Measured on GaPO4 (P3121): volume 12.74 Å³/atom (293 K, diffraction).", "Measured on GaPO4 (P3121): volume 12.60 Å³/atom (173 K, diffraction)."], "structure": {"cell": {"a": 4.906, "c": 7.413}, "sites": [["Ga", "2a", 0, 0, 0], ["P", "2c", 0, 0.5, 0.25], ["O", "8g", 0.1365, 0.2793, 0.1344]], "relaxed_in": "r²SCAN", "before_relaxation": {"source": "a calculated one from the Alexandria database", "space_group": "I-4", "cell": {"a": 4.997, "c": 7.479}, "sites": [["Ga", "2a", 0, 0, 0], ["P", "2c", 0, 0.5, 0.25], ["O", "8g", 0.1314, 0.2788, 0.1349]]}}, "notes_on_the_results": {"notes": ["Through its 4 O, Ga shares corners with 4 P. Through its 4 O, P shares corners with 4 Ga.", "The crystal lies 7 meV per atom above another structure of this formula, a measured one (COD 1518035) in space group P3_121. That structure has a formation energy of −2.312 eV per atom and 12.8 Å³ per atom, and is listed with 18 atoms in its primitive cell. On its own mesh of k-points, that structure's gap is 5.4 eV in r²SCAN.", "No moments survive from a start with parallel spins.", "The band gap is indirect, from the zone-boundary point k = (0.5, 0, 0.5) to Γ. The least direct gap lies at Γ. Here k is in the reciprocal axes of the conventional cell."]}, "run_times": {"relaxation_and_ground_state": ["The learned potential PET-MAD, first guess at the structure, which DFT may not use (6 atoms): 15 s on 4 vCPUs (AMD EPYC).", "r²SCAN single point, 2 runs (6 atoms): 9 s (432 k-points) and 15 s (5×5×5 k-mesh, spin-polarised) on 4 vCPUs (Intel Xeon).", "r²SCAN relaxation (6 atoms, 5×5×5 k-mesh, 7 steps): 8 s on 4 vCPUs (AMD EPYC).", "r²SCAN single point with band energies, 2 runs (6 atoms, 5×5×5 k-mesh): 5 s (bands at 10 k-points) and 8 s (bands at 88 k-points) on 4 vCPUs (Intel Xeon).", "Together these used 4.0 vCPU-minutes."]}}